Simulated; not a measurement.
{"formula": "Ta6NiSn2", "space_group": "P-62m", "property": "relaxed structure and formation energy", "method": {"name": "r²SCAN", "program": "our DFT code", "known_error": "On alloys and other crystals with few anions or none in our tests, it missed measured formation enthalpies by 0.05 eV per atom and volumes by 1.5% on average. Its competing phases and elements may have used any of our builds. Put on one zero, their energies agreed within 0.13 meV per atom in nine of ten, but about one magnetic run in fifty ended in another state."}, "notes": ["A learned potential took the relaxation's first steps, and DFT finished it. No distortion of lower symmetry was looked for, except any that an order of spins or orbitals brings, so the crystal may be unstable against one.", "The values with spin–orbit coupling rest on a further run, with no atom moved. All the others leave it out. In our tests on six compounds, our DFT code and VASP differed by 0.01 eV per atom on average in the coupling's effect on the formation energy.", "The hull is built from a list of measured and predicted phases of these elements, in the same method. Most of those were relaxed by a learned potential and then loosely by DFT, which in a few left the potential's cell as it was.", "In our tests the cohesive energies of 22 transition metals missed by 0.4 eV per atom on average, and a compound carries its elements' errors in proportion.", "The states at the Fermi level are averaged over about 0.1 eV.", "A label such as Ta1 counts that element's sites, in the structure's order.", "The formation energy is relative to bcc Ta, ferromagnetic fcc Ni and grey Sn.", "Our list of phases has no other structure of this formula, so none was compared.", "r²SCAN puts grey tin, the reference for Sn, about 0.1 eV per atom too far below white tin, the metal (against the real difference in Mehl et al., arXiv:2010.07168). So a metal's formation energy can be about 0.1 eV too high for each Sn atom, as our fit to measured intermetallics also finds, with a wide scatter. That changes its energy above the hull only where elemental Sn is a competing phase."], "structure": {"cell": {"a": 7.345, "c": 3.475}, "sites": [["Ta", "3f", 0.3818, 0, 0], ["Ta", "3g", 0.7588, 0, 0.5], ["Ni", "1a", 0, 0, 0], ["Sn", "2d", "1/3", "2/3", 0.5]], "relaxed_in": "r²SCAN", "before_relaxation": {"source": "a calculated one from the Alexandria database", "space_group": "P-62m", "cell": {"a": 7.409, "c": 3.488}, "sites": [["Ta", "3f", 0.3777, 0, 0], ["Ta", "3g", 0.7584, 0, 0.5], ["Ni", "1a", 0, 0, 0], ["Sn", "2d", "1/3", "2/3", 0.5]]}}, "values": {"formation_energy_eV_per_atom": -0.044, "energy_above_hull_meV_per_atom": 95, "cohesive_energy_eV_per_atom": 6.59, "band_gap_eV": 0.0, "states_at_fermi_level_per_eV_per_atom": 0.51, "unenhanced_sommerfeld_coefficient_mJ_per_K2_per_mol_of_atoms": 1.19, "density_g_per_cm3": 14.13, "volume_Å3_per_atom": 18.04, "magnetic_order": "none", "formation_energy_with_spin_orbit_eV_per_atom": -0.055, "band_gap_with_spin_orbit_eV": 0.0, "states_at_fermi_level_with_spin_orbit_per_eV_per_atom": 0.55, "dimensions_of_bonding": 3, "is_polar": false, "nearest_neighbours_Å": {"Ta–Ni": 2.48, "Ta–Sn": 2.85}, "neighbours": {"Ta1": "1 Ni at 2.80 Å, 4 Sn at 2.88 Å and 8 Ta (4 at 3.01, 2 at 3.27 and 2 at 3.48 Å)", "Ta2": "2 Ni at 2.48 Å (89° apart), 2 Sn at 2.85 Å and 10 Ta at 3.01 to 3.48 Å", "Ni": "9 Ta (6 at 2.48 and 3 at 2.80 Å) [tricapped trigonal prism]", "Sn": "9 Ta (3 at 2.85 and 6 at 2.88 Å)"}, "shortest_distances_of_other_pairs_Å": {"Ni–Ni": 3.48, "Sn–Sn": 3.48}, "lowest_mixture_of_other_formulas": [{"formula": "Ta13Sn3", "space_group": "Pmmm", "share_of_atoms": 0.685, "formation_energy_eV_per_atom": -0.091, "structure_is_from": "our own calculations"}, {"formula": "Ta4Ni5Sn5", "space_group": "I-4", "share_of_atoms": 0.262, "formation_energy_eV_per_atom": -0.241, "structure_is_from": "OQMD"}, {"formula": "Ta2Ni", "space_group": "I4/mcm", "share_of_atoms": 0.052, "formation_energy_eV_per_atom": -0.253, "structure_is_from": "the Materials Project"}], "energy_above_that_mixture_meV_per_atom": 95}, "notes_on_the_results": {"notes": ["No lower state came from starting with parallel or opposed spins."]}, "run_times": {"relaxation_and_ground_state": ["The learned potential PET-OMat, first guess at the structure, which DFT may not use (9 atoms): 7 s on 4 vCPUs (AMD EPYC).", "Our DFT code, r²SCAN single point, 8 runs: from 12 s (9 atoms, 250 k-points, light settings) to 47 s (18 atoms, 5×5×5 k-mesh, spin-polarised, light settings) on 4 vCPUs, summing to 3.3 min.", "Our DFT code, r²SCAN single point, 2 runs (18 atoms, 180 k-points, spin-polarised, light settings): 20 to 25 s each on 16 vCPUs (AMD EPYC).", "Our DFT code, r²SCAN relaxation (9 atoms, 275 k-points, 8 steps): 48 s on 4 vCPUs (Intel Xeon).", "Our DFT code, r²SCAN single point with band energies (9 atoms, 297 k-points, bands at 140 k-points): 13 s on 16 vCPUs (Intel Xeon).", "Our DFT code, r²SCAN single point with density of states (9 atoms, 144 k-points, 1,152-point k-mesh for the density of states): 29 s on 4 vCPUs (Intel Xeon).", "Our DFT code, r²SCAN+SOC single point with density of states (9 atoms, 144 k-points, 1,152-point k-mesh for the density of states): 25 s on 16 vCPUs (Intel Xeon).", "Together these used 41 vCPU-minutes."]}}